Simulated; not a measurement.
{"material": "amorphous SiO₂/largely crystalline HfO₂ with an oxide layer of 75% Sm and 25% Al", "family": "dipole layers between amorphous silica and largely crystalline hafnia", "design": {"dopant": "Sm", "codopant": "Al", "share": 25}, "added_cations_1e14_per_cm2": {"Al": 1.81, "Sm": 5.44}, "method": "Learned potentials made this structure. NEP89 quenched the two films, and PET-MAD relaxed them, and then, with every mass set to 25 u, melted the middle of the stack at 5000 K, held it at 3200 K for 4.5 ps, cooled it to 1400 K in 9 ps and then to 100 K, and relaxed it. r²SCAN in our DFT code at 500 eV (PAW, Γ point, dipole correction) then relaxed it for up to 12 steps, towards 0.12 eV/Å. Atoms tagged 0 stayed where the potentials put them, and those tagged 2 moved as one body. The undoped stacks' and crystalline oxides' values were calculated beforehand in our DFT code, with the same PAW files. A threshold shift is the vacuum step of a blank, which is the same stack with a layer of HfO₂, less this stack's. The learned potential is poor for open 4f shells, so it melted Y in place of Sm, and only the DFT relaxation tells the two apart. There Sm is trivalent, with its 4f electrons held in the core, so their levels are left out of the gap.", "check_against_measurements": "This method missed its check: for six elements, differences between mean shifts were 0.32 V off, where 0.25 was allowed and predicting no change gives 0.44. That supports a large change's direction, and not its size. The other quantities are unchecked. Measured with Al alone, in other stacks: +40 mV for each 10¹⁴/cm² (Suarez-Segovia et al., IEEE Electron Device Letters), and +0.12 V for 0.56 nm of its oxide (Zheng et al., IEEE Transactions on Electron Devices, 2022). No measured shift was compared for Sm.", "limits": "There is no silicon channel, gate metal or fixed charge, and the layer was put at the interface by hand. The potentials have no explicit long-range electrostatics. PET-MAD's energies favour large dipoles more than r²SCAN's do, so it probably exaggerates differences between layers. The slab's free faces can set its gap. The melt's height is fixed by an assumed volume for each oxide, which the added thickness mostly repeats.", "note": "This is one small glass. Its step scatters from glass to glass by 0.6 to 1.2 V, depending on the layer, so only the mean of many is a prediction. A state's shares are as our DFT code divides it among the atoms, and another division would give other shares.", "caution": "Some of these results are doubtful; see the notes after them.", "zero_of_the_shifts": "The blank only adds HfO₂ to HfO₂, which should shift nothing, yet its vacuum step lies 0.26 ± 0.05 V from that of the stack with no layer, for an unknown cause. So the zero of these shifts is unsure by about that much, and those from the blank were mostly more negative than the measured ones.", "threshold_shift_of_all_cells_V": {"mean": -0.41, "standard_error": 0.08, "cells": 128, "mean_from_the_stack_with_no_layer": -0.145}, "r2SCAN": {"vacuum_step_hafnia_less_silica_eV": -1.03, "slab_gap_eV": 4.155, "highest_filled_state_shares": {"Si": 0.01, "O": 0.94, "Hf": 0.04, "Sm": 0.01, "Al": 0.0}, "lowest_empty_state_shares": {"Si": 0.0, "O": 0.44, "Hf": 0.5, "Sm": 0.06, "Al": 0.0}, "threshold_shift_V": -0.342, "largest_force_left_eV_per_angstrom": 0.106, "dopants": {"Al": {"effective_coordination_number": 4.41, "oxygen_bond_angstrom": 1.806, "share_of_its_oxygens_on_Si": 0.14, "share_of_its_oxygens_on_Hf": 0.71}, "Sm": {"effective_coordination_number": 5.19, "oxygen_bond_angstrom": 2.323, "share_of_its_oxygens_on_Si": 0.57, "share_of_its_oxygens_on_Hf": 0.54}}, "Si_O_Si_bridges": 38, "oxygens_on_one_Si": 20, "O_O_bonds": 0}, "structure_from_the_learned_potentials": {"cell_angstrom": [10.5, 10.5, 29.0], "elements": "Si Si Si O Si O Si O O O O Si Si Si Si O O Si O Si Si O O Si O Si O O Si O O Si O Si O Si Si O Si Si Si O O O O O O O O Si O O O O Si O O O O O O O O O O O O O O O O O O Hf Hf O O O O O O O O O Hf O O O O O O O O Hf O O O Hf O Hf O O Hf O Hf Hf Hf O O O Hf O O Hf Hf O O Hf O O Hf Hf O O O Hf Hf O O Hf Hf O Hf O O O O Hf Hf O O Hf O O Sm O Sm O Sm O O O O O Sm Al Sm O O O Al Sm O O", "tags": "10111100011101110101110110100110100001000111000001010100100100000101011121111211211122212221211122121122112222222211222211212111121121211212122111111111111111111111", "positions_angstrom": [[10.018, 8.667, 12.081], [4.583, 10.281, 6.171], [4.454, 6.48, 10.68], [0.861, 9.212, 12.843], [8.774, 6.443, 15.898], [8.014, 3.877, 10.199], [7.96, 3.932, 8.557], [3.571, 0.845, 5.413], [2.392, 4.998, 7.675], [5.849, 9.405, 13.359], [5.76, 6.714, 9.738], [7.043, 4.454, 14.009], [2.43, 1.911, 5.93], [5.327, 9.24, 11.871], [3.75, 0.771, 15.864], [10.19, 8.464, 10.458], [4.439, 0.126, 7.774], [3.155, 1.101, 11.556], [9.932, 1.533, 7.43], [8.549, 5.043, 11.312], [7.785, 0.109, 11.068], [4.541, 5.046, 11.415], [4.771, 2.489, 8.952], [8.838, 9.468, 16.287], [5.39, 0.766, 15.708], [3.667, 1.329, 8.576], [3.126, 6.55, 9.774], [2.744, 3.464, 5.502], [8.448, 7.494, 6.728], [0.594, 2.082, 15.572], [7.405, 2.914, 14.182], [3.612, 7.319, 6.458], [9.673, 7.267, 12.757], [7.721, 10.218, 5.99], [0.664, 5.128, 5.81], [2.115, 6.365, 8.507], [6.062, 6.389, 8.197], [4.137, 2.345, 12.035], [2.249, 4.91, 6.05], [8.604, 1.15, 8.283], [9.87, 1.815, 5.826], [1.767, 1.318, 12.284], [1.894, 5.129, 19.953], [8.715, 6.29, 10.238], [9.361, 3.34, 5.488], [0.924, 1.578, 5.361], [7.606, 2.42, 8.098], [9.434, 7.773, 8.006], [8.337, 8.736, 5.688], [9.849, 7.217, 9.483], [4.711, 6.505, 7.337], [3.932, 10.153, 11.878], [7.852, 10.403, 7.602], [10.248, 6.194, 15.287], [9.651, 4.77, 6.232], [9.295, 4.494, 7.805], [8.855, 9.924, 12.161], [6.132, 10.405, 5.644], [3.072, 6.178, 5.402], [5.421, 4.557, 14.4], [4.128, 8.732, 5.872], [7.008, 7.414, 7.422], [8.808, 6.131, 5.898], [6.715, 4.896, 8.186], [2.352, 7.602, 7.468], [7.29, 4.936, 12.396], [8.712, 0.802, 5.246], [2.936, 0.924, 9.951], [2.51, 1.845, 7.557], [8.691, 0.671, 9.829], [6.533, 9.536, 10.782], [0.662, 6.326, 9.192], [8.626, 1.687, 23.68], [2.198, 7.019, 19.725], [3.943, 10.472, 19.292], [4.569, 7.753, 11.736], [6.112, 2.936, 17.309], [8.596, 3.438, 21.726], [4.917, 5.145, 20.154], [10.045, 1.712, 20.132], [0.942, 8.673, 23.754], [3.27, 10.461, 17.254], [1.386, 3.977, 14.042], [3.658, 7.107, 18.541], [4.75, 5.176, 22.21], [8.63, 8.68, 23.69], [8.593, 10.427, 21.734], [7.366, 7.644, 19.295], [5.87, 3.429, 21.914], [3.38, 1.68, 23.692], [8.599, 6.938, 21.724], [4.698, 1.71, 20.135], [0.626, 6.932, 21.925], [2.394, 3.322, 19.413], [7.29, 4.564, 19.358], [9.775, 5.148, 20.054], [3.382, 8.671, 23.68], [7.34, 6.929, 23.306], [2.225, 1.304, 19.725], [10.006, 5.184, 22.211], [8.977, 2.413, 17.61], [7.781, 5.502, 15.0], [7.335, 3.433, 23.306], [3.347, 6.909, 21.732], [5.728, 3.33, 19.349], [0.642, 0.027, 19.717], [10.006, 8.679, 22.223], [3.341, 10.432, 21.735], [3.342, 3.42, 21.726], [3.38, 5.167, 23.686], [10.007, 1.681, 22.218], [0.939, 1.682, 23.748], [0.937, 5.182, 23.744], [7.338, 10.431, 23.314], [5.553, 6.687, 19.059], [5.636, 5.797, 17.33], [0.618, 3.431, 21.928], [2.091, 10.427, 23.324], [6.191, 8.677, 23.738], [0.62, 10.429, 21.94], [8.808, 3.327, 19.474], [1.555, 8.919, 17.06], [6.185, 5.18, 23.735], [10.424, 9.427, 15.864], [8.627, 5.188, 23.677], [0.382, 5.703, 13.494], [7.1, 1.206, 17.287], [5.806, 0.075, 18.327], [7.296, 1.87, 19.444], [2.09, 6.923, 23.317], [9.261, 6.885, 19.208], [2.21, 9.213, 19.364], [4.75, 1.681, 22.216], [9.894, 8.812, 20.116], [6.188, 1.686, 23.739], [0.546, 0.319, 17.801], [5.008, 8.828, 20.092], [4.758, 8.675, 22.214], [4.767, 4.306, 16.427], [5.865, 10.43, 21.93], [8.256, 8.014, 15.853], [2.09, 3.427, 23.315], [5.872, 6.926, 21.915], [2.452, 8.06, 15.64], [0.768, 0.662, 13.986], [3.94, 3.637, 18.294], [3.399, 4.46, 13.338], [9.898, 4.663, 12.054], [2.845, 8.458, 13.6], [3.38, 2.371, 15.809], [8.132, 0.269, 15.539], [8.828, 6.087, 17.471], [2.229, 6.368, 13.047], [2.83, 0.068, 14.687], [5.697, 3.119, 10.739], [0.113, 1.933, 17.22], [6.731, 0.842, 13.952], [3.008, 4.815, 15.75], [1.266, 3.228, 17.705], [0.7, 7.414, 18.305], [1.846, 3.414, 15.772], [7.273, 9.783, 19.817], [6.999, 1.366, 11.725], [8.387, 9.923, 17.816]]}, "structure_after_r2SCAN": {"cell_angstrom": [10.5, 10.5, 29.0], "elements": "Si Si Si O Si O Si O O O O Si Si Si Si O O Si O Si Si O O Si O Si O O Si O O Si O Si O Si Si O Si Si Si O O O O O O O O Si O O O O Si O O O O O O O O O O O O O O O O O O Hf Hf O O O O O O O O O Hf O O O O O O O O Hf O O O Hf O Hf O O Hf O Hf Hf Hf O O O Hf O O Hf Hf O O Hf O O Hf Hf O O O Hf Hf O O Hf Hf O Hf O O O O Hf Hf O O Hf O O Sm O Sm O Sm O O O O O Sm Al Sm O O O Al Sm O O", "tags": "10111100011101110101110110100110100001000111000001010100100100000101011121111211211122212221211122121122112222222211222211212111121121211212122111111111111111111111", "positions_angstrom": [[10.041, 8.72, 12.024], [4.583, 10.281, 6.171], [4.428, 6.46, 10.67], [0.884, 9.279, 12.751], [8.637, 6.638, 15.789], [8.067, 3.915, 10.186], [7.96, 3.932, 8.557], [3.571, 0.845, 5.413], [2.392, 4.998, 7.675], [5.785, 9.366, 13.364], [5.751, 6.66, 9.742], [6.89, 4.681, 13.888], [2.43, 1.911, 5.93], [5.344, 9.186, 11.856], [3.561, 0.949, 15.774], [10.222, 8.503, 10.407], [4.439, 0.126, 7.774], [3.25, 1.094, 11.555], [9.932, 1.533, 7.43], [8.51, 5.14, 11.278], [7.819, 0.099, 11.029], [4.428, 5.015, 11.368], [4.771, 2.489, 8.952], [8.675, 9.668, 16.127], [5.202, 0.94, 15.674], [3.667, 1.329, 8.576], [3.114, 6.593, 9.76], [2.744, 3.464, 5.502], [8.448, 7.494, 6.728], [0.471, 2.16, 15.548], [7.236, 3.132, 13.993], [3.612, 7.319, 6.458], [9.615, 7.347, 12.691], [7.721, 10.218, 5.99], [0.664, 5.128, 5.81], [2.115, 6.365, 8.507], [6.062, 6.389, 8.197], [4.346, 2.202, 12.124], [2.249, 4.91, 6.05], [8.604, 1.15, 8.283], [9.87, 1.815, 5.826], [1.885, 1.545, 12.24], [1.724, 5.308, 19.863], [8.693, 6.357, 10.192], [9.361, 3.34, 5.488], [0.924, 1.578, 5.361], [7.606, 2.42, 8.098], [9.434, 7.773, 8.006], [8.337, 8.736, 5.688], [9.866, 7.239, 9.468], [4.711, 6.505, 7.337], [3.944, 10.106, 11.819], [7.852, 10.403, 7.602], [10.136, 6.386, 15.248], [9.651, 4.77, 6.232], [9.295, 4.494, 7.805], [8.908, 9.984, 12.127], [6.132, 10.405, 5.644], [3.072, 6.178, 5.402], [5.281, 4.778, 14.316], [4.128, 8.732, 5.872], [7.008, 7.414, 7.422], [8.808, 6.131, 5.898], [6.715, 4.896, 8.186], [2.352, 7.602, 7.468], [7.182, 5.142, 12.273], [8.712, 0.802, 5.246], [2.966, 0.936, 9.96], [2.51, 1.845, 7.557], [8.751, 0.638, 9.801], [6.575, 9.502, 10.796], [0.659, 6.316, 9.185], [8.447, 1.896, 23.566], [2.003, 7.198, 19.639], [3.763, 10.682, 19.184], [4.596, 7.71, 11.719], [5.943, 3.161, 17.172], [8.417, 3.647, 21.611], [4.737, 5.341, 20.036], [9.873, 1.922, 20.013], [0.763, 8.882, 23.639], [3.053, 10.692, 17.172], [1.143, 4.028, 14.049], [3.457, 7.315, 18.46], [4.572, 5.384, 22.096], [8.451, 8.889, 23.575], [8.414, 10.636, 21.619], [7.188, 7.804, 19.134], [5.692, 3.638, 21.799], [3.202, 1.889, 23.578], [8.42, 7.147, 21.61], [4.505, 1.935, 20.024], [0.447, 7.141, 21.81], [2.253, 3.51, 19.338], [7.119, 4.759, 19.252], [9.608, 5.344, 19.942], [3.203, 8.88, 23.566], [7.161, 7.138, 23.192], [2.047, 1.494, 19.621], [9.827, 5.393, 22.097], [8.786, 2.618, 17.472], [7.664, 5.705, 14.862], [7.156, 3.642, 23.192], [3.168, 7.118, 21.618], [5.567, 3.528, 19.22], [0.469, 0.219, 19.634], [9.827, 8.888, 22.108], [3.162, 10.641, 21.621], [3.163, 3.629, 21.612], [3.201, 5.376, 23.572], [9.828, 1.89, 22.104], [0.76, 1.891, 23.634], [0.758, 5.39, 23.63], [7.159, 10.64, 23.2], [5.355, 6.908, 18.966], [5.456, 6.039, 17.232], [0.44, 3.64, 21.813], [1.912, 10.636, 23.209], [6.012, 8.886, 23.623], [0.441, 10.638, 21.826], [8.645, 3.542, 19.341], [1.364, 9.095, 17.006], [6.006, 5.389, 23.621], [10.273, 9.59, 15.752], [8.448, 5.397, 23.562], [0.287, 5.8, 13.492], [6.91, 1.416, 17.155], [5.592, 0.326, 18.22], [7.126, 2.085, 19.304], [1.911, 7.132, 23.202], [9.081, 7.066, 19.08], [2.02, 9.403, 19.262], [4.571, 1.89, 22.101], [9.685, 9.021, 20.0], [6.009, 1.895, 23.625], [0.313, 0.477, 17.732], [4.829, 9.025, 19.978], [4.579, 8.884, 22.099], [4.592, 4.551, 16.342], [5.686, 10.639, 21.815], [8.111, 8.201, 15.705], [1.911, 3.636, 23.2], [5.693, 7.134, 21.801], [2.34, 8.194, 15.688], [0.575, 0.842, 13.809], [3.766, 3.831, 18.173], [3.227, 4.295, 13.264], [9.815, 4.718, 12.059], [2.882, 8.481, 13.616], [3.217, 2.553, 15.638], [7.996, 0.467, 15.357], [8.643, 6.254, 17.355], [2.132, 6.369, 13.007], [2.725, 0.199, 14.588], [5.766, 3.2, 10.705], [-0.081, 2.088, 17.162], [6.461, 1.026, 13.813], [2.806, 4.968, 15.697], [1.077, 3.392, 17.646], [0.504, 7.587, 18.227], [1.656, 3.554, 15.769], [7.124, 9.983, 19.716], [7.05, 1.39, 11.594], [8.185, 10.125, 17.635]]}, "notes_on_the_results": {"known_limit": "Where our DFT code holds a lanthanide's 4f shell in the core, it uses pslibrary's PAW files with an added f projector. That projector was set by agreement with VASP, so a repeat in VASP isn't wholly independent. "}, "run_times": ["melt and quench of 2 cells with the learned potential PET-MAD, 64 runs (164 atoms): 2,030 to 4,439 s each on 4 vCPUs (AMD EPYC, Intel Xeon).", "r²SCAN relaxation in our DFT code, 128 runs (164 atoms): 111 to 1,265 s each on 16 vCPUs (AMD EPYC, Intel Xeon).", "HSE06 single point in our DFT code, 4 runs (164 atoms): 467 to 897 s each on 16 vCPUs (AMD EPYC, Intel Xeon)."]}